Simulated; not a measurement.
{"formula": "CaThCl6", "space_group": "R-3", "property": "spin–orbit splittings at the band edges", "method": {"name": "r²SCAN with spin–orbit coupling", "program": "dft", "known_error": "In our tests on 11 semiconductors with no atom heavier than tellurium, r²SCAN's split-off energies were typically 5% under the measured ones (in Carrier and Wei, arXiv:cond-mat/0403409), while its gaps are usually too narrow, and its spin splittings have had only one test against measurement (Sakano et al., arXiv:1205.3005)."}, "notes": ["The bands, and so the gap, were made self-consistent with spin–orbit coupling, with no atom moved.", "The crystal has an inversion, which with time reversal keeps every level twofold, so no band's spins are split.", "Coordinates of k are in the reciprocal axes of the conventional cell.", "The remaining notes are on the crystal's structure and ground state.", "The gap of a halide in r²SCAN+rVV10 is typically 25 to 35% too narrow, by our tests.", "With spin–orbit coupling a gap in r²SCAN+rVV10 is usually too narrow, so it needn't be nearer the real one than the gap without."], "values": {"r²SCAN_gap_without_the_coupling_eV": 5.14, "r²SCAN_gap_with_the_coupling_eV": 5.04, "valence_top_at": "near k = (0.47, −0.18, 0.13)", "conduction_bottom_at": "zone-boundary point k = (0.5, 0, 0.5)", "valence_spin_splitting_meV": 0, "valence_spin_splitting_coefficient_α_eV_Å": 0, "conduction_spin_splitting_meV": 0, "conduction_spin_splitting_coefficient_α_eV_Å": 0}, "structure": {"cell": {"a": 6.576, "c": 18.757}, "sites": [["Ca", "3a", 0, 0, 0], ["Th", "3b", 0, 0, 0.5], ["Cl", "18f", 0.0038, 0.3284, 0.2496]], "relaxed_in": "r²SCAN+rVV10", "starting_structure": "a calculated one from the Alexandria database"}, "ground_state": {"method": "r²SCAN+rVV10", "program": "dft", "energy_above_hull_meV_per_atom": 54, "magnetic_order": "none"}, "notes_on_the_results": {"notes": ["Without the coupling, the conduction edge at the zone-boundary point k = (0.5, 0, 0.5) has three levels within 143 meV. With it, the second pair of levels there lies 165 meV higher than the first, and the third 235 meV higher. The closest fit to one threefold level has a split-off energy of 154 meV. That doesn't count as a value, since they may be unrelated f levels of Th.", "Without the coupling, the valence edge isn't a threefold level that lies clear of the other bands, so it gets no split-off energy."]}, "run_times": {"this_property": ["r²SCAN single point, 2 runs (8 atoms): 5 s (196 k-points) and 7 s (50 k-points) on 4 vCPUs (AMD EPYC).", "r²SCAN single point with band energies, 3 runs (8 atoms, 50 k-points): from 6 s (bands at 30 k-points) to 16 s (bands at 65 k-points) on 4 vCPUs, summing to 37 s.", "r²SCAN+SOC single point with band energies (8 atoms, 50 k-points, with a search for the band edges over many further k-points): 8 s on 16 vCPUs (Intel Xeon).", "Together these used 5.4 vCPU-minutes."]}}